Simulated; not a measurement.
{"formula": "Sm2Ti2O5S2", "space_group": "I4/mmm", "property": "relaxed structure and ground state", "method": {"name": "revPBE", "program": "our DFT code", "in_general": "The crystal is relaxed with density functional theory in our DFT code, a plane-wave PAW code, using revPBE, a GGA functional, with spin. DFT starts from a learned potential's guess (PET-MAD or PET-OMat) where that lies near the starting structure, and from the starting structure too where the guess goes far. A few collinear magnetic orders are tried wherever a moment survives, and the relaxation keeps the starting symmetry unless such an order lowers it. All this is at 0 K, for perfectly ordered crystals, without zero-point energy, spin–orbit coupling, a Hubbard U or long-range dispersion forces.", "caveats": ["Sm's empty 4f level may really lie below the conduction band, and narrow the gap.", "Holding 4f in the core can leave false steps in formation energy against La and Lu, which keep it in the valence. We haven't measured them in revPBE. A frozen 4f shell overstates the lanthanides' contraction. In our r²SCAN tests against measured cells, insulators' volumes were typically 2% too large with Pr or Nd and 1 to 2% too small with Dy to Tm, against 0.5% too large with Y, La or Lu.", "Our PAW files hold the 4f electrons of Sm in the core, as those of a trivalent ion, so its 4f moments and levels are left out unless a method treats that shell by name."]}, "notes": ["Sm is calculated as trivalent, with its 4f electrons held in the core, so their moment and levels are left out. Its PAW file is pslibrary's, regenerated by Quantum ESPRESSO 7.5's atomic code with an added f projector that was set by agreement with VASP."], "values": {"volume_Å3_per_atom": 15.83, "density_g_per_cm3": 5.15, "formation_energy_eV_per_atom": -2.759, "band_gap_eV": 0.9, "least_direct_gap_eV": 0.9, "magnetic_order_without_4f_moments": "none"}, "structure": {"cell": {"a": 3.856, "c": 23.432}, "sites": [["Sm", "4e", 0, 0, 0.3343], ["Ti", "4e", 0, 0, 0.0775], ["O", "2a", 0, 0, 0], ["O", "8g", 0, 0.5, 0.0971], ["S", "4e", 0, 0, 0.2038]], "relaxed_in": "revPBE", "starting_structure": "a measured one from the Crystallography Open Database", "before_relaxation": {"space_group": "I4/mmm", "cell": {"a": 3.819, "c": 22.964}, "sites": [["Sm", "4e", 0, 0, 0.3338], ["Ti", "4e", 0, 0, 0.0781], ["O", "2a", 0, 0, 0], ["O", "8g", 0, 0.5, 0.0975], ["S", "4e", 0, 0, 0.2037]]}}, "measured": ["Measured at an unlisted temperature: a = 3.819 Å and c = 22.964 Å (C. R. Acad. Sci. Paris, T. 1, Serie II 2, 93, 1999; COD 1009075). The relaxed volume is 4.0% larger. In the measured cell, the relaxed fractional coordinates put every atom within 0.02 Å of its measured place."], "notes_on_the_results": {"notes": ["Relaxed Sm₂Ti₂O₅S₂: space group I4/mmm, 11 atoms in the primitive cell, 15.83 Å³ per atom, 5.15 g/cm³", "Neighbours: Sm has 4 O at 2.51 Å and 5 S (4 at 2.87 and 1 at 3.06 Å). Ti has 5 O (1 at 1.81 and 4 at 1.98 Å) and 1 S at 2.96 Å [TiO₅S octahedron, uneven bonds, angles 77 to 103°]. O1 has 2 Ti at 1.81 Å (180° apart). O2 has 2 Ti at 1.98 Å (153° apart) and 2 Sm at 2.51 Å. S has 5 Sm (4 at 2.87 and 1 at 3.06 Å) and 1 Ti at 2.96 Å. The shortest Sm–Ti distance is 3.42 Å, Ti–Ti 3.63 Å and Sm–Sm 3.86 Å.", "Formation energy: −2.759 eV per atom, from rhombohedral Sm (space group R-3m), hcp Ti (space group P6_3/mmc), O₂ molecules and orthorhombic S₈ (space group Fddd).", "Holding 4f in the core can leave false steps in formation energy against La and Lu, which keep it in the valence. We haven't measured them in revPBE. A frozen 4f shell overstates the lanthanides' contraction. In our r²SCAN tests against measured cells, insulators' volumes were typically 2% too large with Pr or Nd and 1 to 2% too small with Dy to Tm, against 0.5% too large with Y, La or Lu. Sm's empty 4f level may really lie below the conduction band, and narrow the gap.", "Magnetism: no moments survive from a start with parallel spins. Sm's 4f moment is left out, since its 4f electrons are held in the core.", "Band gap (revPBE): 0.90 eV, direct, at Γ."]}, "run_times": {"this_calculation": ["Our DFT code, revPBE single point, 3 runs (11 atoms): from 8 s (49 k-points, spin-polarised) to 14 s (392 k-points) on 4 vCPUs (Intel Xeon), summing to 31 s.", "Our DFT code, revPBE relaxation (11 atoms, 128 k-points, 8 steps): 42 s on 4 vCPUs (Intel Xeon).", "Our DFT code, revPBE single point with band energies, 2 runs (11 atoms, 128 k-points): 5 s (bands at 3 k-points) and 16 s (bands at 91 k-points) on 4 vCPUs (Intel Xeon).", "Together these used 6.3 vCPU-minutes."]}}